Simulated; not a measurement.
{"material": "amorphous Nb₀.₉B₀.₁O₂.₄ on SiGe", "family": "amorphous insulators on silicon, germanium and other cubic channels", "design": {"channel": "SiGe", "host": "Nb", "guest": "B", "share": 0.1, "nitrogen": 0}, "what": "one cell of amorphous Nb₀.₉B₀.₁O₂.₄", "formula": "Nb27B3O72", "method": "Quenched from the melt with the learned potential PET-MAD, which also gave the vibrations, and relaxed with its cell in r²SCAN (our DFT code). The gap with vibrations is from one snapshot, so its difference from the gap at rest is noisy. A gap is at Γ. It passes over one filled level for every 20 anions, and up to as many empty ones that are spread over fewer than ten atoms. Our DFT code is version 0.2.0, and VASP is version 6.6.1, in our patched build r10. PET-MAD gives forces in two ways, as the gradient of its energy and by a quicker direct prediction, which needn't agree with it. This cell was quenched with the gradient, and the glasses in the method's own check against measurements with the direct forces. The optical permittivity is from r²SCAN in VASP.", "check_against_measurements": {"summary": "This method failed its check, against internal photoemission from one group on 12 channels and photoemission from seven groups on silicon. Between channels, a change in the insulator's conduction edge over the channel's valence edge was 0.68 eV off (root mean square), where 0.5 was allowed and predicting no change gives 0.70. A change of insulator was 0.69 eV off for electrons, against 0.64, and 0.87 for holes, against 0.92. Without silica, both were about twice as far off as predicting no change. Against internal photoemission, the conduction edges of insulators other than silica lay 0.5 eV too low on silicon, on average, and 0.5 eV too high on germanium. Barriers for holes were 0.7 eV too high on average, and Al₂O₃'s and HfO₂'s on silicon 0.9 to 2.3 eV too high. Nine of the alloy channels weren't compared, SiGe among them. The channel's gap, which the barrier for electrons subtracts, is unchecked, as are the density, the permittivity and the bonds.", "properties": {}}, "caveats": ["By our own rule, a cell is partly crystallised if its cations' strongest Bragg peak is over half a perfect crystal's. Glassy ones have 0.15 to 0.4 of it, and some lie between.", "The hybrid's gaps of these glasses can miss those of real films by about 2 eV either way. Silica's is 9.9 eV against a measured 8.9 (Afanas'ev and Stesmans, 2000)."], "quench_ps": 14.1, "partly_crystallised": false, "density_g_cm3": 3.663, "optical_permittivity_zz": 4.0, "gap_ev": {"r2scan": 3.511, "hse06": 4.534, "dielectric_dependent_pbe0": 5.297, "dielectric_dependent_pbe0_with_vibrations": 4.961}, "cations": {"B": {"anions_around": 3.0, "median_bond_angstrom": 1.371}, "Nb": {"anions_around": 5.444, "median_bond_angstrom": 1.946}}, "largest_force_left_ev_angstrom": 0.047, "structure_from_learned_potential": {"lattice_angstrom": [[12.012, 0.0, 0.0], [0.0, 12.012, 0.0], [0.0, 0.0, 12.012]], "sites_fractional": [["O", 0.0247, 0.7678, 0.1379], ["O", 0.5317, 0.0232, 0.4262], ["O", 0.0567, 0.1254, 0.2174], ["O", 0.2433, 0.621, 0.9657], ["Nb", 0.9427, 0.6738, 0.7258], ["Nb", 0.4751, 0.0231, 0.5726], ["O", 0.7836, 0.9877, 0.6131], ["Nb", 0.6059, 0.7473, 0.1482], ["O", 0.5688, 0.9283, 0.6438], ["O", 0.1428, 0.9751, 0.8464], ["Nb", 0.0434, 0.4756, 0.216], ["O", 0.3014, 0.5367, 0.5175], ["O", 0.8671, 0.7949, 0.6505], ["O", 0.6792, 0.7819, 0.7774], ["O", 0.6568, 0.4544, 0.1913], ["Nb", 0.9545, 0.6015, 0.4314], ["Nb", 0.9072, 0.7755, 0.2437], ["Nb", 0.027, 0.0227, 0.3269], ["O", 0.3293, 0.9693, 0.5553], ["Nb", 0.9232, 0.0565, 0.6108], ["O", 0.0616, 0.5508, 0.0732], ["O", 0.4976, 0.1679, 0.6164], ["O", 0.9134, 0.7567, 0.401], ["B", 0.8002, 0.2242, 0.7328], ["O", 0.698, 0.2592, 0.697], ["O", 0.7438, 0.0698, 0.0252], ["O", 0.9682, 0.5984, 0.593], ["O", 0.9002, 0.4172, 0.174], ["O", 0.7986, 0.5616, 0.447], ["O", 0.6364, 0.7447, 0.998], ["O", 0.2839, 0.7732, 0.1279], ["O", 0.7644, 0.7425, 0.1861], ["O", 0.0645, 0.5958, 0.8019], ["Nb", 0.7159, 0.8402, 0.6426], ["O", 0.1087, 0.8792, 0.3176], ["O", 0.115, 0.6521, 0.4398], ["O", 0.3608, 0.5165, 0.3066], ["O", 0.6748, 0.7436, 0.5286], ["O", 0.6561, 0.4475, 0.5769], ["O", 0.9429, 0.6136, 0.2612], ["O", 0.4556, 0.3811, 0.6316], ["Nb", 0.6945, 0.6449, 0.8743], ["Nb", 0.5916, 0.3052, 0.5933], ["B", 0.3638, 0.8384, 0.0858], ["O", 0.5362, 0.2356, 0.0333], ["O", 0.3714, 0.1499, 0.9303], ["O", 0.5818, 0.5701, 0.8299], ["Nb", 0.2286, 0.9066, 0.4162], ["O", 0.1752, 0.5962, 0.2368], ["Nb", 0.2525, 0.6199, 0.3845], ["Nb", 0.4871, 0.4725, 0.2363], ["O", 0.3151, 0.7563, 0.3884], ["O", 0.2774, 0.799, 0.7585], ["O", 0.634, 0.2566, 0.4496], ["O", 0.1908, 0.082, 0.0376], ["O", 0.0267, 0.4669, 0.3757], ["O", 0.4677, 0.8482, 0.1378], ["O", 0.1621, 0.0494, 0.4161], ["Nb", 0.6482, 0.1716, 0.1073], ["Nb", 0.8776, 0.0957, 0.9431], ["O", 0.5722, 0.5593, 0.3748], ["O", 0.4014, 0.3828, 0.8667], ["O", 0.9588, 0.9736, 0.0129], ["B", 0.6079, 0.2719, 0.3387], ["O", 0.1226, 0.7811, 0.9537], ["O", 0.7616, 0.5424, 0.9878], ["O", 0.6727, 0.2238, 0.2582], ["O", 0.7531, 0.285, 0.0491], ["Nb", 0.2028, 0.9192, 0.6907], ["O", 0.9085, 0.9365, 0.2618], ["O", 0.2278, 0.2965, 0.0163], ["O", 0.3198, 0.0152, 0.7581], ["O", 0.9111, 0.0085, 0.8138], ["O", 0.9406, 0.0708, 0.4551], ["O", 0.885, 0.202, 0.6577], ["O", 0.1699, 0.8472, 0.5488], ["Nb", 0.7687, 0.4316, 0.0958], ["O", 0.4248, 0.4127, 0.1079], ["O", 0.5279, 0.6216, 0.167], ["Nb", 0.0042, 0.8775, 0.8953], ["O", 0.8139, 0.5986, 0.7701], ["Nb", 0.5021, 0.9551, 0.2825], ["O", 0.5097, 0.6139, 0.5996], ["O", 0.3505, 0.9561, 0.3107], ["O", 0.3501, 0.9029, 0.991], ["O", 0.5163, 0.3338, 0.3135], ["O", 0.9865, 0.204, 0.9971], ["Nb", 0.286, 0.0241, 0.9156], ["Nb", 0.3944, 0.5263, 0.6392], ["Nb", 0.1521, 0.68, 0.0889], ["Nb", 0.6509, 0.5854, 0.4961], ["O", 0.9, 0.77, 0.8793], ["Nb", 0.1947, 0.6765, 0.8281], ["O", 0.299, 0.5796, 0.7502], ["O", 0.0708, 0.8006, 0.7486], ["O", 0.1114, 0.338, 0.1902], ["O", 0.0658, 0.0134, 0.6464], ["O", 0.6004, 0.8376, 0.2924], ["Nb", 0.3857, 0.3072, 0.9858], ["O", 0.8163, 0.2044, 0.8414], ["Nb", 0.1138, 0.21, 0.086], ["O", 0.5539, 0.0568, 0.1785]]}, "structure_after_r2scan": {"lattice_angstrom": [[11.902, -0.252, 0.238], [-0.252, 12.047, 0.246], [0.238, 0.246, 11.689]], "sites_fractional": [["O", 0.02, 0.7731, 0.1141], ["O", 0.5025, 0.0236, 0.4394], ["O", 0.0493, 0.129, 0.213], ["O", 0.2567, 0.6226, 0.9733], ["Nb", 0.937, 0.7039, 0.7225], ["Nb", 0.4492, 0.0052, 0.5998], ["O", 0.7399, 0.9929, 0.6132], ["Nb", 0.6094, 0.761, 0.1731], ["O", 0.5323, 0.8856, 0.6345], ["O", 0.1514, 0.9845, 0.8458], ["Nb", 0.0453, 0.4697, 0.214], ["O", 0.3222, 0.5233, 0.5256], ["O", 0.8691, 0.8421, 0.6462], ["O", 0.6752, 0.8127, 0.7971], ["O", 0.6638, 0.4762, 0.2005], ["Nb", 0.9522, 0.5884, 0.4305], ["Nb", 0.912, 0.7731, 0.2443], ["Nb", 0.0194, 0.0128, 0.3225], ["O", 0.3024, 0.962, 0.5422], ["Nb", 0.9101, 0.0117, 0.6199], ["O", 0.0636, 0.5545, 0.0691], ["O", 0.5128, 0.1387, 0.6371], ["O", 0.9235, 0.7468, 0.4032], ["B", 0.8104, 0.2085, 0.7221], ["O", 0.7058, 0.239, 0.6969], ["O", 0.7521, 0.0925, 0.0253], ["O", 0.9519, 0.6262, 0.5939], ["O", 0.9036, 0.4063, 0.1688], ["O", 0.7989, 0.5423, 0.4504], ["O", 0.6618, 0.7852, 0.0246], ["O", 0.2834, 0.789, 0.1243], ["O", 0.7614, 0.7309, 0.2175], ["O", 0.0533, 0.6183, 0.7985], ["Nb", 0.693, 0.845, 0.6454], ["O", 0.0958, 0.8669, 0.3046], ["O", 0.1207, 0.6133, 0.4573], ["O", 0.3559, 0.501, 0.299], ["O", 0.6831, 0.7259, 0.5427], ["O", 0.6614, 0.4268, 0.5909], ["O", 0.9502, 0.6087, 0.2598], ["O", 0.4526, 0.3467, 0.6114], ["Nb", 0.7055, 0.6796, 0.9036], ["Nb", 0.5972, 0.2829, 0.591], ["B", 0.3723, 0.8561, 0.0886], ["O", 0.5265, 0.2257, 0.0064], ["O", 0.3623, 0.174, 0.883], ["O", 0.5845, 0.5996, 0.8961], ["Nb", 0.2154, 0.887, 0.4073], ["O", 0.1767, 0.5954, 0.2396], ["Nb", 0.2607, 0.6007, 0.3946], ["Nb", 0.49, 0.4724, 0.2271], ["O", 0.3096, 0.7461, 0.3922], ["O", 0.2597, 0.7857, 0.7412], ["O", 0.6353, 0.2503, 0.4389], ["O", 0.2085, 0.093, 0.0376], ["O", 0.0144, 0.4504, 0.3758], ["O", 0.4722, 0.8588, 0.145], ["O", 0.1524, 0.0341, 0.4028], ["Nb", 0.6459, 0.1879, 0.0912], ["Nb", 0.8919, 0.1007, 0.9362], ["O", 0.5651, 0.5523, 0.3945], ["O", 0.42, 0.4036, 0.8286], ["O", 0.9726, 0.9872, 0.017], ["B", 0.6125, 0.2754, 0.3263], ["O", 0.1366, 0.7759, 0.9419], ["O", 0.7908, 0.5762, 0.0035], ["O", 0.6834, 0.2429, 0.2398], ["O", 0.7274, 0.3223, 0.0245], ["Nb", 0.1894, 0.9202, 0.6794], ["O", 0.8999, 0.9293, 0.2491], ["O", 0.2482, 0.3076, 0.0061], ["O", 0.3353, 0.0004, 0.7401], ["O", 0.9074, 0.0049, 0.8148], ["O", 0.9282, 0.0281, 0.4573], ["O", 0.8814, 0.1625, 0.643], ["O", 0.1441, 0.8319, 0.5457], ["Nb", 0.7743, 0.4495, 0.0975], ["O", 0.4471, 0.415, 0.0875], ["O", 0.5243, 0.6319, 0.1779], ["Nb", 0.0115, 0.8702, 0.9179], ["O", 0.7975, 0.6364, 0.7664], ["Nb", 0.4954, 0.9685, 0.2914], ["O", 0.5194, 0.5777, 0.6392], ["O", 0.3399, 0.9518, 0.3028], ["O", 0.3668, 0.9296, 0.9937], ["O", 0.5181, 0.331, 0.3029], ["O", 0.0059, 0.2124, 0.9858], ["Nb", 0.292, 0.0359, 0.9062], ["Nb", 0.3982, 0.4853, 0.6601], ["Nb", 0.1585, 0.6833, 0.0905], ["Nb", 0.6513, 0.5713, 0.5121], ["O", 0.8919, 0.7761, 0.9011], ["Nb", 0.2027, 0.6584, 0.826], ["O", 0.2791, 0.5487, 0.7509], ["O", 0.0478, 0.8326, 0.7543], ["O", 0.1233, 0.3408, 0.1834], ["O", 0.0702, 0.0164, 0.6362], ["O", 0.6006, 0.8573, 0.3059], ["Nb", 0.3996, 0.3204, 0.9586], ["O", 0.8463, 0.2148, 0.8307], ["Nb", 0.1233, 0.2144, 0.0839], ["O", 0.5501, 0.0796, 0.1864]]}, "run_times": ["r²SCAN and HSE06 on the channel's crystal in our DFT code (8 atoms): 40 s on 16 vCPUs (AMD EPYC).", "melt and quench of the insulator on the channel with PET-MAD, 10 runs (220 atoms): 597 to 1,780 s each on 16 vCPUs (AMD EPYC, Intel Xeon).", "r²SCAN relaxation of the stack in our DFT code, 10 runs (220 atoms): 299 to 1,077 s each on 16 vCPUs (AMD EPYC, Intel Xeon).", "melt, quench and vibrations of the glass with PET-MAD, on its energy's gradient, 6 runs (102 atoms): 3,008 to 3,719 s each on 4 vCPUs (AMD EPYC).", "r²SCAN relaxation of the glass in our DFT code, 6 runs (102 atoms): 247 to 1,362 s each on 16 vCPUs (AMD EPYC, Intel Xeon).", "levels of the glass in our DFT code, once with HSE06 and twice with dielectric-dependent PBE0, 6 runs (102 atoms): 253 to 508 s each on 16 vCPUs (AMD EPYC)."]}